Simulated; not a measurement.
{"formula": "Sr3SiO5", "space_group": "P4/ncc", "property": "core-level shift in X-ray photoemission", "of": {"line": "Si 2p", "reference": "silicon, in space group 227"}, "method": {"name": "r²SCAN without spin–orbit coupling, with a core electron taken out of one atom in a supercell of 72 atoms, and the valence electrons relaxed (ΔSCF). Our own script subtracts the reference crystal's result", "program": "VASP 6.6.1, with our DFT code and pydefect 0.10.1 for a charged supercell's images", "known_error": "In our tests on 16 lines of oxides with a gap, 11 shifts were 0.4 to 1.5 eV above the measured ones, by 1.1 on average, and the others, which were Ti's and those of the narrow-gap Bi₂O₂Se, were up to 0.8 below them."}, "notes": ["The hole leaves the supercell charged. The screening part includes a correction of +0.63 eV for its periodic images, with the electrons' permittivity of 3.2 that our DFT code gives in r²SCAN.", "Where Si is bonded to oxygen or fluorine, as here, its line is less sure than usual. In our tests on oxides, a second code's shifts differed from VASP's by 0.3 to 0.5 eV.", "Counted from the valence band's top, as the known error's measurements of such crystals are too, a shift tells as much of that top as of the atom's charge. Counted from the Fermi level, as most spectra are, the line would lie higher by up to that top's real distance from the conduction band. The top is r²SCAN's, whose error differs between kinds of state, so a small shift between two crystals with unlike tops may be the functional's.", "The reference is counted from its valence band's top, so the shift is higher than it would be from its Fermi level, by up to its gap. The reference's hole is corrected for its periodic images, and that is subtracted with it.", "A positive shift is a higher binding energy than the reference's. The initial-state part is from the level's depth in the ground state, and the screening part is positive where the hole is screened less well than in the reference. Satellites, vibrations and surfaces are left out.", "The level's depth is from the crystal's own cell, and the screening part from two runs of the supercell with the same settings, with the hole and without. There the hole's atom is a species of its own, and the others may have softer PAW files.", "The reference was calculated at its measured structure.", "The remaining notes are on the crystal's structure and ground state.", "The gap in r²SCAN is typically 20 to 30% too narrow, by our tests."], "caution": "The crystal's structure or ground state is in some doubt; see the notes after the results.", "values": {"binding_energy_from_the_valence_band_top_eV": 99.65, "binding_energy_shift_eV": 0.86, "initial_state_part_eV": -1.25, "screening_part_eV": 2.11, "counted_from": "the valence band's top", "reference_counted_from": "the valence band's top"}, "structure": {"origin_choice": 2, "cell": {"a": 6.956, "c": 10.788}, "sites": [["Sr", "4c", 0.25, 0.25, 0.0088], ["Sr", "8f", 0.0614, 0.9386, 0.25], ["Si", "4b", 0.75, 0.25, 0], ["O", "4c", 0.25, 0.25, 0.2798], ["O", "16g", 0.0911, 0.6521, 0.4079]], "relaxed_in": "r²SCAN", "starting_structure": "a measured one from the Crystallography Open Database"}, "ground_state": {"method": "r²SCAN", "program": "our DFT code", "energy_above_hull_meV_per_atom": 6, "magnetic_order": "none"}, "notes_on_the_results": {"notes": ["The remaining notes are on the crystal's structure and ground state.", "Learned potentials relaxed some other structures of this formula and put them higher, and DFT didn't calculate them, so one may still be lower."]}, "run_times": {"this_property": ["Our DFT code, r²SCAN DFPT permittivity and Born charges with their ground state (36 atoms, 36 k-points): 4.0 min on 16 vCPUs (Intel Xeon).", "Our DFT code, r²SCAN DFPT permittivity and Born charges with their ground state (2 atoms, 9×9×9 k-mesh, 10×10×10 k-mesh for the field's response in a reduced basis): 9 s on 4 vCPUs (Intel Xeon).", "pydefect, image-charge correction, 2 runs: 2 s each on 4 vCPUs.", "Its runs, timed or not, include those on its reference."]}}